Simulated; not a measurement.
{"formula": "RbBrO4", "space_group": "Pnma", "property": "relaxed structure and formation energy", "method": {"name": "r²SCAN", "program": "dft", "known_error": "On oxides and halides in our tests, it missed measured formation enthalpies by 0.07 eV per atom and volumes by 1% on average. Its competing phases and elements may have used one too. Put on one zero, their energies agreed within 0.13 meV per atom in nine of ten, but about one magnetic run in fifty ended in another state."}, "notes": ["A learned potential took the relaxation's first steps, and DFT finished it. No distortion of lower symmetry was looked for, except any that an order of spins or orbitals brings, so the crystal may be unstable against one.", "The hull is built from a list of measured and predicted phases of these elements, in the same method. Most of those were relaxed by a learned potential and then loosely by DFT, which in a few left the potential's cell as it was.", "A label such as O1 counts that element's sites, in the structure's order.", "The formation energy is relative to bcc Rb, solid Br₂ and O₂ molecules.", "The gap in r²SCAN is typically 20 to 30% too narrow, by our tests."], "values": {"formation_energy_eV_per_atom": -0.429, "energy_above_hull_meV_per_atom": 253, "cohesive_energy_eV_per_atom": 2.67, "band_gap_eV": 4.32, "gap_is_direct": false, "least_direct_gap_eV": 4.34, "density_g_per_cm3": 3.51, "volume_Å3_per_atom": 18.08, "magnetic_order": "none", "dimensions_of_bonding": 3, "is_polar": false, "nearest_neighbours_Å": {"Br–O": 1.62, "Rb–O": 2.95}, "neighbours": {"Rb": "10 O at 2.95 to 3.30 Å [2 more O at 3.72 Å]", "Br": "4 O (2 at 1.62 and 2 at 1.63 Å) [BrO₄ tetrahedron]", "O1": "1 Br at 1.62 Å and 3 Rb (1 at 3.02 and 2 at 3.30 Å)", "O2": "1 Br at 1.62 Å and 1 Rb at 2.95 Å", "O3": "1 Br at 1.63 Å and 3 Rb (1 at 2.98, 1 at 3.03 and 1 at 3.15 Å)"}, "lowest_mixture_of_other_formulas": [{"formula": "O2", "space_group": "C2/m", "share_of_atoms": 0.667, "formation_energy_eV_per_atom": -0.028, "structure_is_from": "the Materials Project"}, {"formula": "RbBr", "space_group": "Fm-3m", "share_of_atoms": 0.333, "formation_energy_eV_per_atom": -1.989, "structure_is_from": "the Materials Project"}], "energy_above_that_mixture_meV_per_atom": 253}, "measured": ["Measured: density 3.68 g/cm³ (298 K)."], "structure": {"cell": {"a": 9.371, "b": 6.01, "c": 7.705}, "sites": [["Rb", "4c", 0.1782, 0.25, 0.1606], ["Br", "4c", 0.0725, 0.25, 0.6853], ["O", "4c", 0.2061, 0.25, 0.5515], ["O", "4c", 0.4225, 0.25, 0.9187], ["O", "8d", 0.0824, 0.0308, 0.8085]], "relaxed_in": "r²SCAN", "before_relaxation": {"source": "a calculated one from the Materials Cloud three-dimensional crystals database, as copied in the data set Massive Atomic Diversity", "space_group": "Pnma", "cell": {"a": 9.399, "b": 6.053, "c": 7.748}, "sites": [["Rb", "4c", 0.1783, 0.25, 0.1602], ["Br", "4c", 0.0715, 0.25, 0.6852], ["O", "4c", 0.2052, 0.25, 0.5478], ["O", "4c", 0.4183, 0.25, 0.9166], ["O", "8d", 0.083, 0.029, 0.8096]]}}, "notes_on_the_results": {"notes": ["Another structure of this formula, one from the Materials Project in space group I4_1/a, lies 10 meV per atom above the crystal.", "No moments survive from a start with parallel spins.", "The band gap is indirect, from a point near k = (0, 0, 0.29) to Γ. At their nearest, the two edges' k-points lie 0.24 Å⁻¹ apart. The least direct gap lies at Γ. Here k is in the reciprocal axes of the conventional cell."]}, "run_times": {"relaxation_and_ground_state": ["The learned potential PET-MAD, first guess at the structure, which DFT may not use (24 atoms): 13 s on 4 vCPUs (AMD EPYC).", "r²SCAN single point (24 atoms, 24 k-points, spin-polarised): 23 s on 4 vCPUs (AMD EPYC).", "r²SCAN single point (24 atoms, 90 k-points): 12 s on 16 vCPUs (AMD EPYC).", "r²SCAN relaxation (24 atoms, 24 k-points, 6 steps): 8 s on 16 vCPUs (AMD EPYC).", "r²SCAN single point with band energies, 2 runs (24 atoms, 24 k-points): 10 s (bands at 22 k-points) and 17 s (bands at 58 k-points) on 16 vCPUs (AMD EPYC).", "Together these used 15 vCPU-minutes."]}}